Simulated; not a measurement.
{"formula": "CsHgHF6", "space_group": "Cm", "property": "effective masses", "method": {"name": "r²SCAN without spin–orbit coupling or phonons, as the bare bands' conductivity masses, averaged over each edge's carriers at 300 K", "program": "The DFT code and BoltzTraP2 26.3.1"}, "notes": ["A carrier's mass is the harmonic mean over directions.", "The distance to the next band is the least at one k-point, among the states within 0.1 eV of the edge.", "Spin–orbit coupling on its heavy atoms can change the masses markedly.", "Values are capped at 50 mₑ. A heavier mass is only rough, and the interpolation's noise can make it far too light.", "Coordinates of k are in the reciprocal axes of the conventional cell."], "caution": "Some of these results are doubtful; see the notes after them.", "values": {"electron_mass_mₑ": 5.3, "electron_masses_by_direction_mₑ": {"along c": 2.0, "normal to the bc plane": 17, "along b": "over 50"}, "electron_density_of_states_mass_mₑ": 13, "effective_density_of_conduction_states_at_300_K_per_cm3": 1.2e+21, "conduction_bottom_at": "Γ", "distance_to_the_next_conduction_band_eV": 4.86, "hole_mass_mₑ": 1.9, "hole_masses_by_direction_mₑ": {"along b": 0.64, "along c": 35, "normal to the bc plane": "over 50"}, "hole_density_of_states_mass_mₑ": 8.7, "effective_density_of_valence_states_at_300_K_per_cm3": 6.4e+20, "valence_top_at": "zone-boundary point k = (0.5, 0.5, −0.5)", "distance_to_the_next_valence_band_eV": 0.52}, "structure": {"cell": {"a": 9.343, "b": 4.911, "c": 6.474, "beta": 96.86}, "sites": [["Cs", "2a", 0, 0, 0], ["Hg", "2a", 0.3337, 0, 0.5358], ["H", "2a", 0.7414, 0, 0.3005], ["F", "2a", 0.1305, 0, 0.4432], ["F", "2a", 0.2932, 0, 0.8219], ["F", "2a", 0.3767, 0, 0.2515], ["F", "2a", 0.5348, 0, 0.6424], ["F", "2a", 0.6901, 0, 0.155], ["F", "2a", 0.8224, 0, 0.4898]], "relaxed_in": "r²SCAN", "starting_structure": "a calculated one from the Alexandria database"}, "ground_state": {"method": "r²SCAN", "program": "dft", "energy_above_hull_meV_per_atom": 0, "magnetic_order": "none"}, "notes_on_the_results": {"notes": ["Electrons, whose edge lies at Γ: 1.98 mₑ along c, 17.3 normal to the bc plane and 1400 along b, with a harmonic mean of 5.32. Their density-of-states mass, with all bands and valleys, is 13.5 mₑ. At the edge's own wavevector, the next band lies 4.86 eV higher. Among the states within 0.1 eV of the edge, that vertical distance is no smaller.", "Holes, whose edge lies at the zone-boundary point k = (0.5, 0.5, −0.5): 0.64 mₑ along b, 34.9 along c and 400 normal to the bc plane, with a harmonic mean of 1.89. Their density-of-states mass, with all bands and valleys, is 8.66 mₑ. At the edge's own wavevector, the next band lies 0.66 eV lower. Among the states within 0.1 eV of the edge, that vertical distance falls to about 0.52 eV.", "The gap of these bands, 0.78 eV, is well under HSE06's with spin–orbit coupling, 2.06, so their edges may be other states than the real ones, or have other shapes.", "The remaining notes are on the crystal's structure and ground state.", "At its size, the gap in r²SCAN is typically 20 to 40% too narrow, by our tests, and can be under half the real one."], "on_the_method": {"known_error": "We have no test on bands as narrow as its electrons', whose masses depend strongly on the functional, and whose real carriers often hop as small polarons."}}, "run_times": {"this_property": ["r²SCAN single point with band energies (9 atoms, 160 k-points, bands at 113 k-points): 28 s on 4 vCPUs (Intel Xeon).", "r²SCAN single point with band energies, 4 runs (9 atoms, 160 k-points): from 6 s (bands at 262 k-points) to 15 s (bands at 320 k-points) on 16 vCPUs, summing to 42 s.", "BoltzTraP2, band interpolation and Boltzmann transport (9 atoms, 2 bands, 639 irreducible k-points): 12 s on 4 vCPUs (AMD EPYC).", "Together these used 14 vCPU-minutes."]}}